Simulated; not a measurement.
{"material": "amorphous SiO₂/largely crystalline HfO₂ with an oxide layer of 50% Ba and 50% P", "family": "dipole layers between amorphous silica and largely crystalline hafnia", "design": {"dopant": "P", "codopant": "Ba", "share": 50}, "added_cations_1e14_per_cm2": {"Ba": 3.63, "P": 3.63}, "method": "Learned potentials made this structure. NEP89 quenched the two films, and PET-MAD relaxed them, and then, with every mass set to 25 u, melted the middle of the stack at 5000 K, held it at 3200 K for 4.5 ps, cooled it to 1400 K in 9 ps and then to 100 K, and relaxed it. r²SCAN at 500 eV (PAW, Γ point, dipole correction) then relaxed it for up to 12 steps, towards 0.12 eV/Å. Atoms tagged 0 stayed where the potentials put them, and those tagged 2 moved as one body. The undoped stacks' and crystalline oxides' values were calculated beforehand in the DFT code, with the same PAW files. A threshold shift is the vacuum step of a blank, which is the same stack with a layer of HfO₂, less this stack's. In trials with P alone, no chain of bonds joined the silica to the hafnia in 3 of 16 cells. The shift of such a cell is that of two separate faces with the oxide between them, and not of a bonded gate stack.", "check_against_measurements": "This method missed its check: for six elements, differences between mean shifts were 0.32 V off, where 0.25 was allowed and predicting no change gives 0.44. That supports a large change's direction, and not its size. The other quantities are unchecked. No measured shift was compared for Ba. No measured shift was compared for P.", "limits": "There is no silicon channel, gate metal or fixed charge, and the layer was put at the interface by hand. The potentials have no explicit long-range electrostatics. PET-MAD's energies favour large dipoles more than r²SCAN's do, so it probably exaggerates differences between layers. The slab's free faces can set its gap. The melt's height is fixed by an assumed volume for each oxide, which the added thickness mostly repeats.", "note": "This is one small glass. Its step scatters from glass to glass by 0.6 to 1.2 V, depending on the layer, so only the mean of many is a prediction. A state's shares are as the DFT code divides it among the atoms, and another division would give other shares.", "zero_of_the_shifts": "The blank only adds HfO₂ to HfO₂, which should shift nothing, yet its vacuum step lies 0.26 ± 0.05 V from that of the stack with no layer, for an unknown cause. So the zero of these shifts is unsure by about that much, and those from the blank were mostly more negative than the measured ones.", "threshold_shift_of_all_cells_V": {"mean": -0.84, "standard_error": 0.082, "cells": 128, "mean_from_the_stack_with_no_layer": -0.575}, "r2SCAN": {"vacuum_step_hafnia_less_silica_eV": 0.043, "slab_gap_eV": 4.147, "highest_filled_state_shares": {"O": 0.95, "Si": 0.0, "Hf": 0.04, "P": 0.0, "Ba": 0.0}, "lowest_empty_state_shares": {"O": 0.72, "Si": 0.2, "Hf": 0.02, "P": 0.0, "Ba": 0.05}, "threshold_shift_V": -1.987, "largest_force_left_eV_per_angstrom": 0.1, "dopants": {"Ba": {"effective_coordination_number": 6.05, "oxygen_bond_angstrom": 2.689, "share_of_its_oxygens_on_Si": 0.23, "share_of_its_oxygens_on_Hf": 0.64}, "P": {"effective_coordination_number": 3.88, "oxygen_bond_angstrom": 1.536, "share_of_its_oxygens_on_Si": 0.14, "share_of_its_oxygens_on_Hf": 0.43}}, "Si_O_Si_bridges": 46, "oxygens_on_one_Si": 4, "O_O_bonds": 0}, "structure_from_the_learned_potentials": {"cell_angstrom": [10.5, 10.5, 30.0], "elements": "O O O O O Si Si O Si Si Si Si O O O O O O Si O O O Si O Si Si O Si Si O O O O O O Si O O O O Si O O O O Si Si Si O O O Si Si Si O O O O O O O Si O O O Si O O Si Si O O Hf Hf O Hf Hf O Hf O O O O O Hf O O O O Hf O O Hf Hf Hf Hf Hf O Hf O O Hf Hf O O O O O O O O Hf O O Hf O Hf O O O O O Hf O O Hf O O O O O Hf O O O O Hf O Hf O O O Hf O O O O P O O Ba Ba Ba Ba O O P P O O P O O O O O", "tags": "1110001010101101001111000100110001011100111010110101001111011100011100002121211222111211111221211111222121112222222222212111111221222111211212221111111111111111111111", "positions_angstrom": [[7.501, 0.724, 9.797], [1.315, 7.883, 9.711], [10.021, 8.752, 12.689], [3.056, 2.138, 5.29], [9.836, 2.84, 7.582], [6.588, 8.017, 8.539], [0.124, 7.273, 12.473], [6.633, 6.939, 7.335], [2.829, 8.259, 9.313], [5.746, 5.693, 6.847], [5.745, 3.512, 11.418], [9.728, 3.36, 6.028], [0.224, 0.669, 12.102], [4.636, 7.507, 14.812], [7.892, 8.933, 8.384], [1.901, 2.621, 12.08], [4.562, 0.267, 6.457], [6.863, 2.815, 7.522], [5.803, 6.604, 11.399], [4.215, 6.366, 11.645], [4.456, 3.299, 12.378], [6.343, 7.287, 10.0], [1.737, 2.535, 6.123], [1.404, 1.349, 7.199], [3.181, 6.99, 6.702], [0.825, 6.334, 9.936], [0.522, 5.616, 8.532], [4.098, 9.515, 7.324], [9.537, 10.062, 11.89], [2.712, 0.355, 11.289], [2.936, 9.624, 8.475], [5.341, 8.984, 8.213], [10.031, 4.957, 6.153], [8.049, 0.107, 12.266], [1.696, 6.51, 6.301], [1.402, 1.361, 11.185], [3.795, 8.609, 10.565], [4.17, 9.376, 12.99], [3.284, 7.019, 8.337], [5.412, 4.876, 8.208], [5.321, 8.426, 13.766], [0.748, 1.625, 9.706], [6.853, 2.391, 11.856], [1.871, 3.975, 6.892], [6.341, 5.041, 11.475], [6.883, 3.196, 5.928], [2.698, 6.036, 12.019], [2.989, 3.35, 13.103], [3.531, 8.483, 6.201], [2.569, 4.917, 13.166], [0.426, 2.668, 5.167], [4.049, 9.926, 11.461], [5.512, 3.273, 8.322], [0.095, 1.511, 8.155], [10.157, 6.514, 11.094], [6.964, 1.106, 15.884], [2.011, 5.481, 10.643], [1.763, 7.315, 12.453], [6.562, 4.777, 5.798], [5.448, 0.2, 11.233], [9.5, 9.625, 10.338], [8.549, 10.166, 9.154], [9.449, 0.382, 8.057], [4.343, 6.039, 6.122], [8.344, 2.953, 5.32], [6.936, 0.863, 11.32], [5.39, 3.007, 9.903], [6.216, 7.668, 12.594], [0.892, 5.282, 6.993], [4.426, 1.811, 6.08], [4.299, 2.592, 7.504], [5.72, 2.302, 5.232], [7.355, 1.68, 24.402], [0.22, 2.796, 20.542], [2.102, 0.537, 24.822], [2.168, 5.022, 19.174], [3.854, 1.687, 24.402], [5.472, 9.432, 21.032], [9.212, 0.02, 19.382], [2.099, 5.79, 24.83], [0.351, 2.94, 22.823], [9.102, 8.23, 24.771], [5.593, 6.868, 21.223], [10.37, 5.549, 16.086], [3.89, 2.654, 20.651], [5.606, 0.537, 24.825], [7.084, 4.244, 19.239], [2.569, 4.232, 17.233], [2.12, 1.576, 20.45], [7.364, 2.949, 20.691], [9.015, 7.022, 20.502], [0.349, 5.466, 23.015], [3.85, 6.94, 24.4], [1.992, 0.423, 18.716], [9.102, 9.598, 23.293], [5.548, 5.498, 19.755], [7.296, 8.034, 20.626], [5.59, 4.076, 21.286], [0.286, 8.032, 20.704], [0.411, 4.023, 18.99], [9.1, 5.788, 24.833], [0.351, 1.683, 24.403], [5.603, 9.602, 23.297], [5.649, 1.587, 20.628], [5.602, 5.793, 24.829], [2.14, 8.891, 21.269], [7.33, 9.668, 19.349], [2.09, 4.12, 21.059], [7.354, 0.215, 23.005], [5.601, 2.979, 24.777], [9.103, 2.975, 24.785], [2.101, 9.604, 23.293], [2.098, 8.232, 24.766], [0.351, 8.192, 22.813], [7.352, 6.938, 24.402], [0.351, 0.219, 23.007], [9.101, 4.348, 23.31], [7.361, 2.938, 22.824], [5.598, 8.233, 24.772], [4.509, 0.792, 15.463], [3.852, 8.192, 22.814], [0.162, 1.449, 18.785], [3.61, 2.632, 16.716], [4.058, 4.068, 19.288], [10.137, 6.491, 13.824], [5.512, 0.106, 19.206], [6.702, 6.967, 18.961], [7.356, 8.187, 22.815], [3.851, 5.465, 23.017], [3.971, 1.523, 18.575], [3.855, 0.218, 23.009], [5.602, 4.353, 23.307], [2.104, 2.978, 24.777], [8.919, 1.625, 20.57], [9.13, 9.431, 21.166], [9.122, 4.028, 21.192], [0.35, 6.94, 24.399], [1.106, 6.698, 19.451], [3.909, 8.14, 20.705], [9.1, 0.532, 24.823], [0.505, 9.55, 19.425], [7.354, 5.464, 23.016], [2.099, 4.351, 23.306], [3.854, 2.94, 22.82], [6.219, 9.614, 14.596], [1.623, 7.229, 15.214], [9.217, 9.797, 17.41], [6.956, 2.314, 16.996], [6.994, 1.575, 18.346], [1.22, 9.365, 16.929], [0.151, 2.933, 16.426], [8.929, 5.743, 18.324], [3.49, 7.678, 16.961], [2.157, 10.476, 14.442], [9.826, 7.972, 15.892], [8.155, 3.154, 16.728], [10.28, 9.472, 16.382], [5.787, 0.04, 15.782], [10.237, 10.426, 15.21], [3.748, 6.579, 19.354], [0.212, 6.763, 15.284], [2.116, 1.32, 16.875], [5.645, 9.81, 17.106], [2.916, 2.739, 14.592], [5.635, 3.052, 16.761], [3.69, 9.495, 19.102]]}, "structure_after_r2SCAN": {"cell_angstrom": [10.5, 10.5, 30.0], "elements": "O O O O O Si Si O Si Si Si Si O O O O O O Si O O O Si O Si Si O Si Si O O O O O O Si O O O O Si O O O O Si Si Si O O O Si Si Si O O O O O O O Si O O O Si O O Si Si O O Hf Hf O Hf Hf O Hf O O O O O Hf O O O O Hf O O Hf Hf Hf Hf Hf O Hf O O Hf Hf O O O O O O O O Hf O O Hf O Hf O O O O O Hf O O Hf O O O O O Hf O O O O Hf O Hf O O O Hf O O O O P O O Ba Ba Ba Ba O O P P O O P O O O O O", "tags": "1110001010101101001111000100110001011100111010110101001111011100011100002121211222111211111221211111222121112222222222212111111221222111211212221111111111111111111111", "positions_angstrom": [[7.514, 0.68, 9.821], [1.378, 7.832, 9.779], [10.012, 8.612, 12.662], [3.056, 2.138, 5.29], [9.836, 2.84, 7.582], [6.588, 8.017, 8.539], [0.02, 7.1, 12.408], [6.633, 6.939, 7.335], [2.857, 8.252, 9.321], [5.746, 5.693, 6.847], [5.705, 3.399, 11.419], [9.728, 3.36, 6.028], [0.252, 0.542, 12.104], [4.173, 7.216, 14.498], [7.892, 8.933, 8.384], [1.869, 2.566, 12.011], [4.562, 0.267, 6.457], [6.863, 2.815, 7.522], [5.701, 6.485, 11.305], [4.097, 6.253, 11.476], [4.437, 3.103, 12.371], [6.319, 7.222, 9.959], [1.737, 2.535, 6.123], [1.404, 1.349, 7.199], [3.181, 6.99, 6.702], [0.827, 6.291, 9.941], [0.522, 5.616, 8.532], [4.098, 9.515, 7.324], [9.545, 9.952, 11.898], [2.711, 0.305, 11.182], [2.936, 9.624, 8.475], [5.341, 8.984, 8.213], [10.031, 4.957, 6.153], [8.068, 0.025, 12.276], [1.696, 6.51, 6.301], [1.39, 1.29, 11.166], [3.885, 8.59, 10.51], [4.042, 9.281, 12.919], [3.284, 7.019, 8.337], [5.412, 4.876, 8.208], [5.057, 8.166, 13.645], [0.704, 1.588, 9.705], [6.874, 2.337, 11.849], [1.871, 3.975, 6.892], [6.258, 4.941, 11.435], [6.883, 3.196, 5.928], [2.641, 5.865, 12.042], [2.964, 3.149, 13.122], [3.531, 8.483, 6.201], [2.635, 4.746, 13.186], [0.426, 2.668, 5.167], [4.044, 9.904, 11.433], [5.512, 3.273, 8.322], [0.095, 1.511, 8.155], [10.071, 6.494, 10.963], [6.589, 0.572, 15.94], [1.894, 5.331, 10.683], [1.661, 7.114, 12.499], [6.562, 4.777, 5.798], [5.464, 0.156, 11.282], [9.515, 9.569, 10.329], [8.571, 10.147, 9.163], [9.449, 0.382, 8.057], [4.343, 6.039, 6.122], [8.344, 2.953, 5.32], [6.956, 0.8, 11.349], [5.38, 2.937, 9.882], [6.067, 7.499, 12.535], [0.892, 5.282, 6.993], [4.426, 1.811, 6.08], [4.299, 2.592, 7.504], [5.72, 2.302, 5.232], [6.753, 0.796, 24.169], [-0.358, 1.987, 20.32], [1.5, -0.348, 24.588], [1.532, 4.278, 18.957], [3.252, 0.802, 24.168], [4.892, 8.571, 20.825], [8.639, -0.756, 19.174], [1.497, 4.906, 24.596], [-0.25, 2.056, 22.59], [8.5, 7.346, 24.538], [5.015, 6.014, 20.99], [9.72, 5.029, 15.753], [3.314, 1.829, 20.424], [5.005, -0.348, 24.592], [6.531, 3.499, 19.084], [1.953, 3.708, 16.996], [1.538, 0.752, 20.262], [6.791, 2.108, 20.463], [8.4, 6.195, 20.253], [-0.253, 4.581, 22.782], [3.248, 6.056, 24.166], [1.426, -0.337, 18.499], [8.5, 8.713, 23.059], [4.946, 4.678, 19.515], [6.705, 7.202, 20.394], [4.927, 3.235, 21.016], [-0.329, 7.237, 20.477], [-0.176, 3.235, 18.762], [8.498, 4.904, 24.599], [-0.251, 0.799, 24.169], [5.001, 8.717, 23.063], [5.069, 0.743, 20.512], [5.0, 4.908, 24.595], [1.541, 8.041, 21.022], [6.773, 8.866, 19.139], [1.556, 3.303, 20.809], [6.752, -0.669, 22.771], [4.999, 2.094, 24.543], [8.501, 2.09, 24.551], [1.499, 8.72, 23.06], [1.497, 7.347, 24.532], [-0.251, 7.307, 22.579], [6.75, 6.053, 24.168], [-0.251, -0.666, 22.773], [8.5, 3.463, 23.076], [6.759, 2.054, 22.59], [4.996, 7.348, 24.538], [4.152, 0.278, 15.443], [3.251, 7.308, 22.58], [-0.386, 0.672, 18.572], [3.186, 2.136, 16.836], [3.463, 3.167, 18.875], [9.877, 6.165, 13.562], [4.95, -0.713, 19.09], [6.029, 6.184, 18.685], [6.755, 7.303, 22.582], [3.249, 4.58, 22.783], [3.458, 0.697, 18.484], [3.253, -0.666, 22.776], [5.0, 3.468, 23.074], [1.502, 2.093, 24.543], [8.38, 0.795, 20.41], [8.532, 8.583, 20.933], [8.537, 3.19, 20.96], [-0.252, 6.055, 24.165], [0.459, 5.92, 19.193], [3.308, 7.306, 20.484], [8.499, -0.353, 24.589], [-0.09, 8.761, 19.2], [6.752, 4.58, 22.782], [1.497, 3.466, 23.072], [3.252, 2.056, 22.586], [5.983, 9.181, 14.586], [1.202, 6.598, 15.229], [8.676, 9.245, 17.134], [6.541, 1.759, 17.047], [6.546, 0.947, 18.368], [0.723, 8.865, 16.751], [-0.302, 2.326, 16.188], [8.343, 4.984, 18.07], [3.212, 6.863, 16.757], [1.891, 9.977, 14.419], [9.399, 7.525, 15.594], [7.754, 2.575, 16.773], [9.8, 8.998, 16.156], [5.419, -0.474, 15.769], [9.841, 10.024, 15.046], [3.125, 5.736, 19.172], [-0.238, 6.259, 15.109], [1.685, 0.82, 16.752], [5.216, 9.173, 16.999], [2.823, 2.419, 14.534], [5.233, 2.498, 16.788], [3.143, 8.659, 18.875]]}, "run_times": ["melt and quench of 2 cells with the learned potential PET-MAD, 64 runs (166 atoms): 2,567 to 7,205 s each on 4 vCPUs (AMD EPYC, Intel Xeon).", "r²SCAN relaxation, 128 runs (166 atoms): 124 to 1,775 s each on 16 vCPUs (AMD EPYC, Intel Xeon).", "HSE06 single point, 4 runs (166 atoms): 391 to 830 s each on 16 vCPUs (AMD EPYC)."]}